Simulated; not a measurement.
{"property": "formation energy and charge levels of a defect in a 2D semiconductor or insulator", "host": "monolayer MoSSe (Janus 2H)", "formula": "MoSSe", "defect": "an interstitial of Ti inside the layer", "symbol": "Ti_i", "series": ["Interstitials in monolayer MoSSe, with what is put in changing", "Monolayers with Ti as an interstitial, with the host changing"], "method": "Plane-wave PAW DFT in our DFT code, on a free-standing monolayer that repeats only in its plane, with no symmetry and no vibrations. r²SCAN+rVV10 made 107 rough relaxations in a cell of 48 sites at one k-point, from different sites, remade bonds, random moves and net spins, and from the lowest neutral shapes among 120 relaxations in a learned potential. The search had no starts from the learned potential PET-MAD. In 3,051 other cases its starts gave a neutral form over 0.1 eV (4% of a typical gap) below the other first starts' in 1.0%, and such a form of another defect in 2.4%. That test covered only neutral states. r²SCAN+rVV10 relaxed the lowest few at each charge in the main cell of 108 sites at Γ, and HSE06, which has no dispersion here, relaxed the lowest few of those, and each charge's shape at the next. r²SCAN+rVV10 also tried HSE06's lowest. rev-vdW-DF2 relaxed only r²SCAN+rVV10's lowest, or failing that HSE06's. Each of these three functionals has its own lattice, which is held. Forces were brought under 0.025 eV/Å. The charges from −2 to +2 were tried. The screened hybrid is a single point on HSE06's structure. It is r²SCAN with a share of exact exchange that follows the sheet's calculated screening, from 6% at short range to 100% at long range. Spin–orbit coupling is only in the values that name it, which are single points with any moment along the normal. Each listed charge's lowest state in the main cell was tested by our DFT code's search for lower electronic states. A charged cell is corrected to a lone defect by our own form of the dielectric-slab correction (after Komsa and others, Phys. Rev. X 4, 031044), with r²SCAN+rVV10's static polarisabilities and the far atoms' potentials. The large cell has 243 sites.", "lab_check_and_known_error": "This kind missed its lab check for levels, sites and ionisation energies, and passed it for the type of doping. The levels were measured by tunnelling in Mo and W dichalcogenides on substrates, while these sheets are free, and are themselves uncertain by 0.1 to 0.35 eV. With spin–orbit shifts added, HSE06's one-electron levels missed 21 measured depths by 0.30 eV on average (14% of the gap, against a mark of 10%), mostly by being shallower, and ordered 87% of clearly different pairs rightly. Its charge transition levels missed 12 by 0.29 eV (15%), the screened hybrid's by 0.27 (14%), and both ordered only 55% rightly. HSE06 had the measured type of doping in 24 of 26 cases, and the site, shape or spin in 10 of 14, some of them measured on thicker crystals, and two hosts' ionisation energies missed by 3% on average. Before doubtful measurements were set aside those were 25 of 29, 10 of 15 and, for three hosts, 6%. No formation energy was checked against a measurement. In r²SCAN+rVV10, and mostly in Mo and W dichalcogenides, a cell about twice as large moved formation energies and levels by 0.02 eV on average (under 1% of the mean energy or gap), though a shallow carrier's can move by 0.2. In that functional VASP repeated 49 formation energies to 0.02 eV on average (0.7% of their mean size), and 99 levels to under 0.01 eV (0.3% of the gap). In 59 cases from across this kind, a search with three times the starts found an HSE06 state that was over 0.1 eV lower (4% of a typical gap) at 10 of 195 charges, by up to 0.85 eV, though at none in a Mo or W dichalcogenide.", "definitions": "A defect counts as named while its guests stay near their sites and no other atom leaves its own by most of a bond. Other defects of the same atoms, such as swaps, weren't searched in full. Charge transition levels are thermodynamic, between the lowest shapes and spins found at each charge, and include the weakly screened energy of charging a sheet in vacuum. Of the band gaps, only the screened hybrid's and G₀W₀'s have that energy too, so a level just beyond another method's edge (a negative depth) can be inside a free sheet's gap. The screened hybrid's depths can be a few tenths of an eV too large, as its gap is mostly wider than G₀W₀'s and lacks spin–orbit coupling. A substrate or a dielectric would narrow the gap, and make donors and acceptors shallower. A carrier spreads over the cell if its mean weight on the outer half of the atoms is over 60% of that on all. A charge that is only such a carrier isn't counted, and a method that doesn't hold a charge has no value for its levels. A defect that is positive at mid-gap acts as a donor, and one that is negative as an acceptor, while a neutral one may still be a deep trap. There two charges are given where a level lies within 0.1 eV, and a neutral defect's spread carrier counts as given up. The screening length is 2π times the in-plane polarisability. One-electron levels are Kohn–Sham eigenvalues above that method's valence band, aligned by the far atoms with no charge correction. They're among the ten bands on either side of the last filled one, less those that spread over the cell. Without spin or spin–orbit coupling each holds two electrons. HSE06's solid reservoirs have r²SCAN+rVV10's cells, which are scaled to its own minimum unless they hold layers, chains or molecules. In a limit that is rich in one of the host's elements, the monolayer sets the other's, and no further compound is considered. A method in which the monolayer is unstable against its elements has no such limits. Heights count from the bent sheet, and nearest atoms are in Å from the defect's middle, with z along the normal. Moments are Hirshfeld's. A small v is a vacancy.", "notes": ["In HSE06 and r²SCAN+rVV10 neutral Ti_i is metastable, since the same atoms are lower as another defect, which is described at the end. No barrier between them was calculated, and no other neutral value is of that form.", "In r²SCAN+rVV10 the level to the charge -2 lies well inside the conduction band, and isn't listed.", "This interstitial is highly metastable, and pushes one of the host's atoms off its site at only some charges. Each form is the lowest that stayed inside the sheet, so its levels and its stable and mid-gap charges may join different centres, and depend on which forms count.", "In the screened hybrid the charge +2 is stable over less than 0.15 eV, which is within the method's error.", "In HSE06 the charge +1 is stable over less than 0.15 eV, which is within the method's error."], "host_values": {"vacuum": "Energies count from the mean of the two faces' vacuum levels. In HSE06 that of the S face, at positive z, lies 0.78 eV above the Se face's.", "lattice_constants_Å": {"HSE06": [3.215], "r²SCAN+rVV10": [3.237], "rev-vdW-DF2": [3.236]}, "bonds_in_HSE06_Å": {"Mo–S": [2.4], "Mo–Se": [2.5]}, "band_gap_eV": {"HSE06": 2.1, "screened hybrid": 2.59, "r²SCAN+rVV10": 1.67, "rev-vdW-DF2": 1.61, "r²SCAN+rVV10 with spin–orbit coupling": 1.6, "G₀W₀ from r²SCAN, on HSE06's structure": 2.33}, "valence_band_from_the_vacuum_eV": {"HSE06": -6.07, "screened hybrid": -6.33, "r²SCAN+rVV10": -5.88, "rev-vdW-DF2": -5.86, "r²SCAN+rVV10 with spin–orbit coupling": -5.82}, "static_screening_length_in_r²SCAN+rVV10_Å": 46.3, "formation_energy_eV_per_formula_unit": {"HSE06": -2.58, "r²SCAN+rVV10": -2.38, "rev-vdW-DF2": -2.23}}, "formation_energy_when_neutral_eV": {"caution": "Some of these results are doubtful; see the notes after them.", "from hcp Ti": {"HSE06": 3.04, "r²SCAN+rVV10": 3.15, "rev-vdW-DF2": 3.24, "r²SCAN+rVV10 in the large cell": 3.06}, "notes_on_the_results": {"caution": ["At the charge 0 the same atoms were 1.4 eV lower as another defect, in HSE06, which isn't counted."]}}, "energy_released_as_the_free_neutral_atom_joins_the_sheet_eV": {"HSE06": 1.05, "r²SCAN+rVV10": 1.73, "rev-vdW-DF2": 2.17, "r²SCAN+rVV10 in the large cell": 1.81}, "charge_with_the_Fermi_level_at_mid_gap": {"HSE06": "0", "screened hybrid": "0", "r²SCAN+rVV10": "0", "rev-vdW-DF2": "0"}, "charges_stable_within_the_gap": {"HSE06": [1, 0, -1], "screened hybrid": [2, 1, 0, -1]}, "charge_transition_levels": [{"transition": "(+2/+1)", "caution": "Some of these results are doubtful; see the notes after them.", "from_the_vacuum_eV": {"HSE06": -6.41, "screened hybrid": -6.24, "r²SCAN+rVV10": -6.34, "rev-vdW-DF2": -6.25, "r²SCAN+rVV10 with spin–orbit coupling": -6.34, "r²SCAN+rVV10 in the large cell": -6.36}, "above_the_valence_band_eV": {"HSE06": -0.34, "screened hybrid": 0.09, "r²SCAN+rVV10": -0.46, "rev-vdW-DF2": -0.39, "r²SCAN+rVV10 with spin–orbit coupling": -0.53, "r²SCAN+rVV10 in the large cell": -0.48}, "below_the_conduction_band_eV": {"HSE06": 2.45, "screened hybrid": 2.5, "r²SCAN+rVV10": 2.13, "rev-vdW-DF2": 2.0, "r²SCAN+rVV10 with spin–orbit coupling": 2.12, "r²SCAN+rVV10 in the large cell": 2.15}, "notes_on_the_results": {"caution": ["At the charge +2 the same atoms were 0.3 eV lower as another defect, in r²SCAN+rVV10's rough search, which isn't counted. At the charge +1 the same atoms were 1.2 eV lower as another defect, in r²SCAN+rVV10's rough search, which isn't counted."]}}, {"transition": "(+1/0)", "caution": "Some of these results are doubtful; see the notes after them.", "from_the_vacuum_eV": {"HSE06": -5.93, "screened hybrid": -5.87, "r²SCAN+rVV10": -5.81, "rev-vdW-DF2": -5.89, "r²SCAN+rVV10 with spin–orbit coupling": -5.81, "r²SCAN+rVV10 in the large cell": -5.82}, "above_the_valence_band_eV": {"HSE06": 0.14, "screened hybrid": 0.47, "r²SCAN+rVV10": 0.07, "rev-vdW-DF2": -0.03, "r²SCAN+rVV10 with spin–orbit coupling": 0.01, "r²SCAN+rVV10 in the large cell": 0.06}, "below_the_conduction_band_eV": {"HSE06": 1.97, "screened hybrid": 2.12, "r²SCAN+rVV10": 1.6, "rev-vdW-DF2": 1.64, "r²SCAN+rVV10 with spin–orbit coupling": 1.59, "r²SCAN+rVV10 in the large cell": 1.61}, "notes_on_the_results": {"caution": ["At the charge +1 the same atoms were 1.2 eV lower as another defect, in r²SCAN+rVV10's rough search, which isn't counted. At the charge 0 the same atoms were 1.4 eV lower as another defect, in HSE06, which isn't counted."]}}, {"transition": "(0/-1)", "caution": "Some of these results are doubtful; see the notes after them.", "from_the_vacuum_eV": {"HSE06": -4.22, "screened hybrid": -4.5, "r²SCAN+rVV10": -4.39, "rev-vdW-DF2": -4.46, "r²SCAN+rVV10 with spin–orbit coupling": -4.39, "r²SCAN+rVV10 in the large cell": -4.36}, "above_the_valence_band_eV": {"HSE06": 1.84, "screened hybrid": 1.83, "r²SCAN+rVV10": 1.49, "rev-vdW-DF2": 1.4, "r²SCAN+rVV10 with spin–orbit coupling": 1.43, "r²SCAN+rVV10 in the large cell": 1.52}, "below_the_conduction_band_eV": {"HSE06": 0.26, "screened hybrid": 0.76, "r²SCAN+rVV10": 0.18, "rev-vdW-DF2": 0.21, "r²SCAN+rVV10 with spin–orbit coupling": 0.17, "r²SCAN+rVV10 in the large cell": 0.15}, "notes_on_the_results": {"caution": ["At the charge 0 the same atoms were 1.4 eV lower as another defect, in HSE06, which isn't counted. At the charge -1 the same atoms were 0.4 eV lower as another defect, in r²SCAN+rVV10, which isn't counted."]}}], "agreement_of_the_methods": "HSE06, r²SCAN+rVV10 and rev-vdW-DF2 agree on the sign of the formation energy from the elements, and span 0.20 eV, or 6% of the largest. HSE06, screened hybrid, r²SCAN+rVV10 and rev-vdW-DF2 agree on its charge at mid-gap. From the vacuum, the 4 functionals' (+2/+1) levels span 0.17 eV, or 8% of HSE06's gap. From the vacuum, the 4 functionals' (+1/0) levels span 0.12 eV, or 6% of HSE06's gap. From the vacuum, the 4 functionals' (0/-1) levels span 0.28 eV, or 13% of HSE06's gap.", "states": [{"charge": 2, "method": "HSE06", "net_spin_μB": 0, "structure": "One Mo lies 1.19 Å along the normal and 1.02 Å sideways from a site of Mo, with 4 S at 2.28, 2.32, 2.48 and 2.60 Å, 1 Ti at 2.44 Å, 1 Se at 2.57 Å and 3 Mo at 2.71, 2.99 and 3.30 Å. From it, that site's other neighbours are 2 Se at 4.02 and 4.45 Å. One Ti lies 0.62 Å along the normal and 0.69 Å sideways from a site of Mo, with 3 Se at 2.34, 2.38 and 2.52 Å, 5 Mo at 2.44, 2.81 (×2), 3.22 and 3.43 Å and 2 S at 2.48 and 2.71 Å. The sheet bends by 0.3 Å across the cell.", "Bader_charges_e": ["Mo +0.95", "Ti +1.50"], "one_electron_levels_in_the_gap_eV": {"HSE06": ["1.00: empty, 56% on Mo, 18% on S, 15% on Se, 10% on Ti", "1.40: empty, 72% on Mo, 15% on S, 12% on Se", "1.62: empty, 52% on Mo, 17% on Se, 16% on Ti, 14% on S", "1.77: empty, 62% on Mo, 16% on S, 15% on Se, 7% on Ti", "1.92: empty, 63% on Mo, 18% on S, 15% on Se", "2.04: empty, 60% on Mo, 18% on Se, 12% on S, 10% on Ti", "2.07: empty, 68% on Mo, 17% on Se, 13% on S"], "r²SCAN+rVV10 with spin–orbit coupling": ["0.56 (×2): empty", "0.90 (×2): empty", "1.08 (×2): empty", "1.22 (×2): empty", "1.36 (×2): empty", "1.48 (×2): empty", "1.54 (×2): empty"]}, "charge_correction_eV": 3.0, "nearest_atoms": ["Mo 0.28 0.72 1.34", "Ti -0.28 -0.72 -0.56", "Se -0.34 1.78 -0.92", "S -1.76 -0.89 1.42", "S -0.47 2.65 2.28", "S 1.34 -1.34 1.51", "Se 1.51 -1.19 -1.98", "Se -2.23 -1.07 -1.87", "S 2.56 1.58 1.80", "Mo 1.18 3.11 0.45", "Mo -1.96 -2.91 -0.06", "Mo 1.24 -3.05 -0.15", "Mo 2.83 -0.22 0.08", "Mo -3.58 -0.05 0.11", "Mo -2.04 2.88 0.45", "Se -0.43 -3.91 -1.79", "S -0.36 -3.88 1.43", "Se 2.65 1.88 -1.34"], "next_states_found": [{"higher_by_eV": {"HSE06": 0.42}, "net_spin_μB": 2, "structure": "One Mo lies 0.13 Å from the sheet's middle plane, in a hollow, with 1 Ti at 2.38 Å, 3 S at 2.40, 2.42 and 2.45 Å, 2 Mo at 2.42 Å and 3 Se at 2.49, 2.52 and 2.57 Å. One Ti lies 0.12 Å along the normal and 0.69 Å sideways from a site of Mo, with 3 S at 2.23, 2.66 and 2.99 Å, 3 Se at 2.37, 2.80 and 3.07 Å and 5 Mo at 2.38, 2.71, 2.92, 3.15 and 3.61 Å."}, {"higher_by_eV": {"HSE06": 0.65}, "net_spin_μB": 0, "structure": "One Mo lies 0.12 Å from the sheet's middle plane, in a hollow, with 3 S at 2.37, 2.43 and 2.47 Å, 3 Mo at 2.39, 2.44 and 3.68 Å, 1 Ti at 2.40 Å and 3 Se at 2.44, 2.53 and 2.58 Å. One Ti lies 0.16 Å along the normal and 0.72 Å sideways from a site of Mo, with 3 S at 2.22, 2.64 and 2.96 Å, 3 Se at 2.38, 2.83 and 3.05 Å and 5 Mo at 2.40, 2.66, 2.90, 3.11 and 3.65 Å. Of the host's atoms, these have drawn together: Mo–Mo from 3.21 to 2.85 Å."}]}, {"charge": 1, "method": "HSE06", "net_spin_μB": 1, "structure": "One Mo lies 0.13 Å from the sheet's middle plane, in a hollow, with 1 Ti at 2.36 Å, 3 S at 2.40 (×2) and 2.45 Å, 2 Mo at 2.41 Å and 3 Se at 2.50 (×2) and 2.57 Å. One Ti lies 0.09 Å along the normal and 0.65 Å sideways from a site of Mo, with 3 S at 2.23 and 2.81 (×2) Å, 5 Mo at 2.36, 2.79 (×2) and 3.35 (×2) Å and 3 Se at 2.36 and 2.90 (×2) Å.", "largest_moments_μB": ["Mo 0.40", "Ti 0.39"], "Bader_charges_e": ["Mo +0.91", "Ti +1.47"], "one_electron_levels_in_the_gap_eV": {"HSE06": ["1.65: up, empty, 65% on Mo, 16% on Se, 14% on S, 6% on Ti", "1.87: up, empty, 67% on Mo, 17% on Se, 15% on S", "2.00: up, empty, 68% on Mo, 14% on Se, 12% on S, 5% on Ti", "2.03: up, empty, 72% on Mo, 12% on Se, 11% on S, 5% on Ti", "1.02: down, empty, 53% on Mo, 23% on Ti, 12% on S, 12% on Se", "1.74: down, empty, 67% on Mo, 15% on Se, 13% on S, 5% on Ti", "1.90: down, empty, 67% on Mo, 17% on Se, 15% on S", "2.04 (×2): down, empty, 69% on Mo, 14% on Se, 12% on S, 5% on Ti"], "r²SCAN+rVV10 with spin–orbit coupling": ["0.50: empty", "1.20: empty", "1.27 (×2): empty", "1.29: empty", "1.49: empty", "1.53 (×3): empty"]}, "charge_correction_eV": 0.75, "nearest_atoms": ["Mo -1.02 0.59 0.20", "Ti 1.02 -0.59 0.23", "S 2.37 -1.37 1.83", "Se 2.24 -1.29 -1.66", "S 0.46 1.74 1.70", "S -1.28 -1.27 1.70", "Mo -1.12 2.99 0.15", "Mo -3.15 -0.53 0.15", "S -2.74 1.58 1.63", "Se 0.47 1.67 -1.49", "Se -1.21 -1.24 -1.49", "Se -2.72 1.57 -1.47", "Mo 2.15 -3.14 0.13", "Mo 3.80 -0.29 0.13", "Mo 2.15 2.56 0.16", "Mo -1.14 -3.14 0.16", "S 0.49 -4.04 1.64", "S 3.75 1.59 1.64", "Se 0.48 -4.00 -1.55"], "next_states_found": [{"higher_by_eV": {"HSE06": 0.07}, "net_spin_μB": 1, "structure": "One Mo lies 1.23 Å along the normal and 1.09 Å sideways from a site of Mo, with 4 S at 2.29, 2.32, 2.44 and 2.69 Å, 1 Ti at 2.39 Å, 1 Se at 2.59 Å and 3 Mo at 2.68, 2.95 and 3.47 Å. From it, that site's other neighbours are 2 Se at 4.00 and 4.45 Å. One Ti lies 0.49 Å along the normal and 0.70 Å sideways from a site of Mo, with 3 Se at 2.35, 2.41 and 2.51 Å, 5 Mo at 2.39, 2.80, 2.82, 3.16 and 3.48 Å and 2 S at 2.45 and 2.61 Å. The sheet bends by 0.3 Å across the cell."}, {"higher_by_eV": {"HSE06": 0.21}, "net_spin_μB": 1, "structure": "One Ti lies 0.26 Å from the sheet's middle plane, in a hollow, with 3 Mo at 2.33 (×2) and 2.37 Å, 3 S at 2.35 and 2.39 (×2) Å and 3 Se at 2.55 and 2.57 (×2) Å."}]}, {"charge": 0, "method": "HSE06", "net_spin_μB": 0, "structure": "One Ti lies 0.21 Å from the sheet's middle plane, in a hollow, with 3 Mo at 2.33 Å, 3 S at 2.39 Å and 3 Se at 2.54 Å.", "Bader_charges_e": ["Ti +1.37"], "one_electron_levels_in_the_gap_eV": {"HSE06": ["2.08: empty, 60% on Mo, 18% on Se, 13% on S, 9% on Ti"], "r²SCAN+rVV10 with spin–orbit coupling": ["0.03 (×4): filled", "0.07 (×2): filled", "1.56 (×2): empty"]}, "nearest_atoms": ["Ti 0.00 0.00 0.29", "Mo 2.02 -1.16 0.19", "Mo -2.02 -1.16 0.18", "Mo 0.00 2.33 0.19", "S 1.67 0.97 1.70", "S 0.00 -1.93 1.70", "S -1.68 0.97 1.70", "Se 1.61 0.93 -1.44", "Se -1.61 0.93 -1.44", "Se 0.00 -1.86 -1.44", "Mo 0.00 -3.78 0.16", "Mo 3.27 1.89 0.16", "Mo -3.27 1.89 0.16"], "next_states_found": [{"higher_by_eV": {"HSE06": 0.14}, "net_spin_μB": 0, "structure": "One Mo lies 0.13 Å from the sheet's middle plane, in a hollow, with 1 Ti at 2.35 Å, 2 Mo at 2.40 Å, 3 S at 2.41 (×2) and 2.44 Å and 3 Se at 2.51 (×2) and 2.54 Å. One Ti lies 0.07 Å along the normal and 0.58 Å sideways from a site of Mo, with 3 S at 2.26 and 2.75 (×2) Å, 5 Mo at 2.35, 2.85 (×2) and 3.34 (×2) Å and 3 Se at 2.38 and 2.82 (×2) Å."}, {"higher_by_eV": {"HSE06": 0.61}, "net_spin_μB": 2, "structure": "One Mo lies 1.71 Å along the normal and 1.13 Å sideways from a site of Mo, with 4 S at 2.30 (×2), 2.41 and 2.68 Å, 1 Ti at 2.46 Å and 2 Mo at 2.88 Å. From it, that site's other neighbours are 3 Se at 3.86 (×2) and 4.75 Å. One Ti lies 0.42 Å along the normal from a site of Mo, with 1 S at 2.37 Å, 3 Se at 2.40 Å and 7 Mo at 2.46, 3.16 (×2), 3.37 (×2) and 3.42 (×2) Å. The sheet bends by 0.2 Å across the cell."}]}, {"charge": -1, "method": "HSE06", "net_spin_μB": 1, "structure": "One Mo lies 1.62 Å along the normal and 1.02 Å sideways from a site of Mo, with 4 S at 2.29 (×2), 2.52 and 2.56 Å, 1 Ti at 2.35 Å and 2 Mo at 2.88 Å. From it, that site's other neighbours are 3 Se at 3.81 (×2) and 4.65 Å. One Ti lies 0.48 Å along the normal from a site of Mo, with 7 Mo at 2.35, 3.21 (×2), 3.34 (×2) and 3.42 (×2) Å, 1 S at 2.40 Å and 3 Se at 2.40 (×2) and 2.45 Å. The sheet bends by 0.2 Å across the cell.", "largest_moments_μB": ["Mo 0.73"], "Bader_charges_e": ["Mo +0.74", "Ti +1.51"], "one_electron_levels_in_the_gap_eV": {"HSE06": ["0.00: up, filled, 57% on Mo, 29% on S, 9% on Se, 5% on Ti", "0.32: up, filled, 64% on Mo, 14% on S, 14% on Se, 7% on Ti", "0.53: up, filled, 56% on Mo, 19% on Se, 17% on S, 8% on Ti", "0.70: up, filled, 63% on Mo, 20% on S, 13% on Se", "2.01: up, empty, 72% on Mo, 14% on S, 12% on Se", "0.08 (×2): down, filled, 60% on Mo, 20% on S, 12% on Se, 10% on Ti", "0.49: down, filled, 61% on Mo, 16% on S, 15% on Se, 8% on Ti", "0.62: down, filled, 55% on Mo, 18% on Se, 16% on S, 11% on Ti", "2.07 (×2): down, empty, 67% on Mo, 14% on S, 14% on Se, 6% on Ti"], "r²SCAN+rVV10 with spin–orbit coupling": ["0.03 (×2): filled", "0.09: filled", "0.13: filled", "0.30: filled", "0.44: filled", "0.54: filled", "0.63: filled", "0.74: filled", "1.47 (×2): empty", "1.56: empty"]}, "charge_correction_eV": 0.72, "nearest_atoms": ["Mo 0.44 0.25 1.75", "Ti -0.44 -0.25 -0.38", "S -1.77 -1.02 1.47", "S -0.68 2.24 2.02", "S 1.59 -1.71 2.02", "Se -0.48 1.82 -1.60", "Se 1.33 -1.33 -1.60", "Se -2.16 -1.25 -1.80", "S 2.61 1.51 1.82", "Mo 1.01 2.68 0.32", "Mo 2.83 -0.47 0.32", "Mo -3.62 -0.19 0.05", "Mo -1.98 -3.04 0.05", "Mo -2.15 2.67 0.11", "Mo 1.23 -3.20 0.11", "Se 2.63 1.52 -1.30"], "next_states_found": [{"higher_by_eV": {"HSE06": 0.28}, "net_spin_μB": 1, "structure": "One Ti lies 0.21 Å from the sheet's middle plane, in a hollow, with 4 Mo at 2.34 (×3) and 3.75 Å, 3 S at 2.36 and 2.40 (×2) Å and 3 Se at 2.51 and 2.55 (×2) Å."}]}], "lowest_neutral_shapes_of_the_search": [{"method": "r²SCAN+rVV10, roughly, in the small cell", "above_the_lowest_eV": 0.0, "net_spin_μB": 0, "structure": "One Ti lies 0.17 Å from the sheet's middle plane, in a hollow, with 3 Mo at 2.32 Å, 3 S at 2.41 Å and 3 Se at 2.55 Å. Of the host's atoms, these have drawn together: Mo–Mo from 3.24 to 2.87 Å (×2)."}, {"method": "r²SCAN+rVV10, roughly, in the small cell", "above_the_lowest_eV": 0.05, "net_spin_μB": 0, "structure": "One Mo lies 0.11 Å from the sheet's middle plane, in a hollow, with 1 Ti at 2.34 Å, 2 Mo at 2.40 Å, 3 S at 2.42 (×2) and 2.46 Å and 3 Se at 2.52 (×2) and 2.56 Å. One Ti lies 0.05 Å along the normal and 0.57 Å sideways from a site of Mo, with 3 S at 2.26, 2.71 and 2.79 Å, 5 Mo at 2.34, 2.80, 2.85, 3.29 and 3.39 Å and 3 Se at 2.39, 2.79 and 2.86 Å. Of the host's atoms, these have drawn together: Mo–Mo from 3.24 to 2.84 Å, Mo–Mo from 3.24 to 2.86 Å and Mo–Mo from 3.24 to 2.88 Å (×2)."}, {"method": "r²SCAN+rVV10, roughly, in the small cell", "above_the_lowest_eV": 0.33, "net_spin_μB": 2, "structure": "One Mo lies 1.61 Å along the normal and 1.01 Å sideways from a site of Mo, with 4 S at 2.30 (×2), 2.53 and 2.56 Å, 1 Ti at 2.36 Å and 2 Mo at 2.91 Å. From it, that site's other neighbours are 3 Se at 3.82 (×2) and 4.64 Å. One Ti lies 0.51 Å along the normal from a site of Mo, with 7 Mo at 2.36, 3.22 (×2), 3.36 (×2) and 3.41 (×2) Å, 3 Se at 2.40 (×2) and 2.44 Å and 1 S at 2.43 Å."}, {"method": "r²SCAN+rVV10, roughly, in the small cell", "above_the_lowest_eV": 0.36, "net_spin_μB": 0, "structure": "One Mo lies 1.18 Å along the normal and 1.15 Å sideways from a site of Mo, with 4 S at 2.28, 2.32, 2.46 and 2.81 Å, 1 Ti at 2.37 Å, 1 Se at 2.61 Å and 3 Mo at 2.64, 2.93 and 3.42 Å. From it, that site's other neighbours are 2 Se at 3.96 and 4.48 Å. One Ti lies 0.47 Å along the normal and 0.68 Å sideways from a site of Mo, with 5 Mo at 2.37, 2.81 (×2), 3.21 and 3.44 Å, 3 Se at 2.38, 2.42 and 2.50 Å and 2 S at 2.45 and 2.63 Å. The sheet bends by 0.2 Å across the cell."}], "the_same_neutral_atoms_as_another_defect": {"lower_by_eV": {"HSE06": 1.43, "r²SCAN+rVV10": 1.46}, "method": "HSE06", "net_spin_μB": 0, "structure": "One S lies 1.33 Å outwards and 0.95 Å sideways from a site of S, with 1 Ti at 2.12 Å and 1 Mo at 2.76 Å. From it, that site's other neighbours are 2 Mo at 3.91 Å. One Ti lies 0.44 Å outwards and 0.96 Å sideways from a site of S, with 3 S at 2.12 and 2.48 (×2) Å and 4 Mo at 2.63 (×2), 3.26 and 3.41 Å."}, "run_times": ["r²SCAN+rVV10 single point in our DFT code (48 atoms): 18 s on 4 vCPUs (AMD EPYC).", "r²SCAN+rVV10 rough relaxations of the search, up to eight in turn, in our DFT code, 23 runs (49 atoms): 69 to 2,508 s each on 4 vCPUs (AMD EPYC 9755).", "relaxations with a learned potential, and not DFT (49 atoms): 6 s on one shared H100.", "r²SCAN+rVV10 single point in our DFT code, 6 runs (108 to 109 atoms): 32 to 190 s each on 16 vCPUs (AMD EPYC, AMD EPYC 9755).", "r²SCAN+rVV10 relaxation in our DFT code, 16 runs (109 atoms): 113 to 720 s each on 16 vCPUs (AMD EPYC 9755).", "HSE06 single point in our DFT code (108 atoms): 18 s on one H200.", "HSE06 relaxation in our DFT code, 13 runs (109 atoms): 12 to 27 s each on one H100.", "r²SCAN+rVV10 search for a lower electronic state in our DFT code, 7 runs (109 atoms): 445 to 825 s each on 16 vCPUs (AMD EPYC 9755).", "HSE06 search for a lower electronic state in our DFT code, 6 runs (109 atoms): 35 to 85 s each on one H100.", "screened hybrid single point in our DFT code (108 atoms): 24 s on one H200.", "screened hybrid single point with a search for a lower electronic state in our DFT code, 4 runs (109 atoms): 37 to 104 s each on one H100.", "rev-vdW-DF2 single point in our DFT code (108 atoms): 30 s on 16 vCPUs (AMD EPYC).", "rev-vdW-DF2 relaxation with a search for a lower electronic state in our DFT code, 4 runs (109 atoms): 121 to 489 s each on 16 vCPUs (AMD EPYC 9755).", "r²SCAN+rVV10 spin–orbit single point in our DFT code (108 atoms): 14 s on one H200.", "r²SCAN+rVV10 spin–orbit single point with a search for a lower electronic state in our DFT code, 4 runs (109 atoms): 19 to 47 s each on one H100.", "r²SCAN+rVV10 single point in our DFT code (243 atoms): 13 s on one H200.", "r²SCAN+rVV10 relaxation in our DFT code, 4 runs (244 atoms): 18 to 38 s each on one H100."]}